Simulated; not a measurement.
{"formula": "ZnPdF6", "space_group": "R-3", "property": "point defect", "of": {"defect": "S on F's site"}, "method": {"name": "HSE06 supercell at one k-point, with the atoms held where r²SCAN left them after a search in PBEsol, and corrected for its size", "program": "VASP 6.6.1, with our DFT code for the band gap and the permittivities, and pydefect 0.10.1 for the correction"}, "notes": ["Charges from +3 to −1 were calculated, in a supercell of 64 atoms whose images lie 9.9 Å apart. There, at one mean-value k-point, away from Γ, VASP relaxed 16 defect structures with PBEsol, and then, with r²SCAN, the best at each charge that the defect held. A relaxation stops, often at its first step in the second functional, once it is predicted to gain under 4 meV more in the first or 8 meV in the second, and that gain is counted. One that runs out of steps may have up to 50 meV left. The size correction (after Kumagai and Oba) uses a static permittivity of 6.0 to 7.0 by axis.", "Each charge's spin was chosen at a k-point that splits degenerate levels, and in PBEsol unless another came close there, so a higher one may be the true one. Only the nearest neighbours are listed, so longer bonds may be left out.", "In such a compound of Pd, HSE06's gap may be too wide as well as too narrow, and the levels' depths err with it.", "The remaining notes are on the crystal's structure and ground state.", "In our tests on compounds of Rh, Ir, Pd, Pt or Au with oxygen or a halogen, the gap in r²SCAN was typically 30 to 50% narrower than HSE06's, which may itself be too wide."], "caution": "Some of these results are doubtful; see the notes after them.", "values": {"host_band_gap_eV": 3.87, "stable_charges": [2, 1, 0], "transition_levels": [{"charges": "+2/+1", "above_valence_band_eV": 1.03, "below_conduction_band_eV": 2.83}, {"charges": "+1/0", "above_valence_band_eV": 1.68, "below_conduction_band_eV": 2.18}]}, "structure": {"cell": {"a": 4.954, "c": 13.646}, "sites": [["Zn", "3a", 0, 0, 0], ["Pd", "3b", 0, 0, 0.5], ["F", "18f", 0.0102, 0.3594, 0.2485]], "relaxed_in": "r²SCAN", "starting_structure": "a measured one from the Crystallography Open Database"}, "ground_state": {"method": "r²SCAN", "program": "our DFT code", "energy_above_hull_meV_per_atom": 0, "magnetic_order": "none"}, "notes_on_the_results": {"notes": ["VASP then ran HSE06 on four of the defect's structures and on the perfect cell, with the atoms held. Those are the states that were stable in r²SCAN or might become so, and the hybrid hasn't tested any other charge. The valence-band top is the perfect cell's highest level, moved by r²SCAN's step from its k-point to the true top, and the gap of 3.9 eV is HSE06's by our DFT code.", "As the Fermi level rises through the gap, the defect's charge goes from +2 to +1, then 0. (+2/+1) lies 1.03 eV above the valence-band top and 2.83 eV below the conduction-band bottom. (+1/0) lies 1.68 eV above the valence-band top and 2.18 eV below the conduction-band bottom. No negative state was found to be stable in the gap.", "Counting from the valence-band top, the study from r²SCAN's energies, in the same gap, has (+2/+1) at 1.34 eV; (+1/0) at 1.84 eV.", "At a charge of 0, with one unpaired electron and 73% of the atoms' spin on one Pd, it has 1 F at 1.67 Å, where F had 1 Pd at 1.92 Å and 1 Zn at 2.01 Å (of which 1 Zn is now 2.39 Å away and 1 Pd is now 2.24 Å away), and lies 0.5 Å off the site, and one F atom has moved 0.9 Å towards the defect's site. At a charge of +1, with two unpaired electrons and 71% of the atoms' spin on one Pd and one S, it has 1 F at 1.59 Å, where F had 1 Pd at 1.92 Å and 1 Zn at 2.01 Å (of which 1 Zn is now 2.66 Å away and 1 Pd is now 2.20 Å away), and lies 0.5 Å off the site, and one F atom has moved 1.0 Å towards the defect's site. At a charge of +2, with one unpaired electron and 70% of the atoms' spin on one S, it has 1 F at 1.64 Å, where F had 1 Pd at 1.92 Å and 1 Zn at 2.01 Å (of which 1 Zn is now 2.72 Å away and 1 Pd is now 2.21 Å away), and lies 0.5 Å off the site, and one F atom has moved 1.0 Å towards the defect's site.", "At a charge of 0, HSE06 leaves a force of 1.0 eV/Å, net of any in the perfect cell, on an atom, so that state might gain up to some tenths of an eV by relaxing.", "Not every starting structure settled in the search for a distortion that traps a hole at a charge of −1, so a lower state at a charge of 0 may have been missed.", "In r²SCAN another spin lay about as low at a charge of +1. The hybrid wasn't run with that spin, so such a charge may be more stable than it seems here."], "on_the_method": {"known_error": "Only two deep acceptors' levels were checked, which were 0.06 and 0.13 eV deeper than measured."}}, "run_times": {"this_property": ["Our DFT code, r²SCAN single point (8 atoms, 100 k-points): 5 s on 4 vCPUs (AMD EPYC).", "Our DFT code, HSE06 single point with band energies (8 atoms, 100 k-points, bands at 1 k-point): 22 s on 16 vCPUs (AMD EPYC).", "Our DFT code, r²SCAN single point with band energies (8 atoms, 6×6×6 k-mesh, bands at 4 k-points): 6 s on 4 vCPUs (AMD EPYC).", "Our DFT code, r²SCAN DFPT Γ-point phonons, permittivity and Born charges with their ground state (8 atoms, 196 k-points, further k-points of its own for the field's response): 17 s on 16 vCPUs (AMD EPYC).", "pydefect, finite-size charge corrections, 21 runs: 2 to 3 s each on 4 vCPUs, summing to 51 s.", "Its runs, timed or not, include those on the perfect crystal, and the semilocal search for the defect's structures."]}}